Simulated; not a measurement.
{"formula": "NiPt3", "space_group": "C2/m", "property": "optical response and colour of a metal", "method": {"name": "r²SCAN", "program": "dft", "known_error": "In our tests on 21 metals, its reflectance near 633 nm missed the measured one by 4 percentage points in the median, but by 19 to 28 in copper, TiN and AuAl₂, and in an earlier test by 38 in VN."}, "notes": ["The spectrum is that of independent particles, without local fields or spin–orbit coupling. The free electrons' damping isn't calculated, but taken as 0.1 eV. The transitions between bands are smeared by 0.1 eV, and their lifetimes, which would smooth peaks and dips, are left out.", "A reflectance is a flat surface's at normal incidence, and the colour is that of its mirror reflection in daylight. They and ε are means over polarisations. The film is free-standing and has that mean ε, and the sunlight is AM1.5G. The sphere is far smaller than the wavelength, and a value for a range is a mean over photon energy.", "These are the figures of the magnetic order that is given, and can change much with that order. The plasma energy and colour can be far off if the moments are false.", "The lowest plasmon is taken as the first energy at which ε₁ rises through zero with an ε₂ under 2, or under 5 if that zero is sharp.", "The remaining notes are on the crystal's structure and ground state.", "r²SCAN can give a metal moments that are too large, or that the real one lacks, and can choose the wrong order."], "structure": {"cell": {"a": 9.074, "b": 2.738, "c": 4.728, "beta": 101.22}, "sites": [["Ni", "2a", 0, 0, 0], ["Pt", "2d", 0, 0.5, 0.5], ["Pt", "4i", 0.2587, 0, 0.7576]], "relaxed_in": "r²SCAN", "starting_structure": "a calculated one from the Alexandria database"}, "values": {"unscreened_plasma_energy_of_free_electrons_eV": 6.11, "least_unscreened_plasma_energy_over_polarisations_eV": 4.46, "polarisation_of_plasmon_and_onset": "in the direction in which the crystal conducts best", "lowest_plasmon_eV": null, "interband_onset_eV": null, "reflectance_percent": {"450 nm": 67, "550 nm": 71, "633 nm": 73, "650 nm": 73}, "permittivity_at_633_nm": {"ε1": -18, "ε2": 25}, "interband_ε2": {"0.5 eV": 121, "0.75 eV": 97, "1 eV": 61, "1.25 eV": 42, "1.5 eV": 33, "2 eV": 24, "3 eV": 12, "5 eV": 5.0}, "plasmonic_quality_−ε1/ε2_at_633_nm": 0.73, "colour_CIELAB": {"L*": 88, "a*": 0, "b*": 3, "C*": 3}, "sunlight_absorbed_by_an_opaque_piece_percent": 25, "daylight_through_a_10_nm_film_percent": 17, "width_of_hyperbolic_range_eV": 0.0, "absorption_of_a_small_sphere_in_water_um2_per_um3": {"400 to 700 nm": 12, "700 to 1350 nm": 2.6}, "mean_interband_ε2_from_800_to_2500_nm": 68}, "ground_state": {"method": "r²SCAN", "program": "dft", "energy_above_hull_meV_per_atom": 22, "magnetic_order": "ferromagnetic"}, "notes_on_the_results": {"notes": ["The free electrons' plasma energy is 6.11 eV (7.5 along b, 6.1 along c and 4.5 perpendicular to the bc plane). The plasmon is given for light polarised in the direction in which the crystal conducts best. That polarisation's ε₁ first rises through zero at 6.26 eV, but with an ε₂ of 3.5 that is too damped to count as a plasmon. With such a loss a zero counts only if its width is under a fifth of its energy, and this one's width is 3.24 eV. That polarisation has no plasmon up to 24 eV.", "For light polarised in the direction in which the crystal conducts best, the ε₂ of the transitions between bands is already over 1 at 0.3 eV, the lowest energy that is looked at, so no onset is given.", "At 633 nm, depending on the polarisation, the reflectance runs from 72 to 75%, a contrast of 3 points.", "The absorption of a small sphere of it in water has no strong, clear peak between 0.5 and 5 eV, but rises to 103 μm² per μm³ by 5 eV. The sphere's plasmon needs ε₁ near −3.5 and a small ε₂.", "From 6.23 eV to 6.32 eV, ε₁ is negative for one polarisation and positive for another, and that is the widest of several such stretches. But to count as hyperbolic it has to be larger in size than ε₂ in both, and no such range is 0.05 eV wide. Within that stretch it comes nearest at 6.28 eV, where ε is −0.10 + 3.7i at 26° from c and 0.12 + 3.7i at 38° from a.", "The remaining notes are on the crystal's structure and ground state.", "Another structure of this formula, one built by analogy with a form of CoPt₃, in space group R-3m, lies 19 meV per atom below the crystal."]}, "run_times": {"this_property": ["r²SCAN single point with independent-particle optics (4 atoms, 4,320 k-points, 39 empty bands, spin-polarised): 13 min on 16 vCPUs (AMD EPYC)."]}}